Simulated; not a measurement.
{"formula": "Ti5VC3", "space_group": "C2/m", "property": "surface energy and work function", "of": {"face": "(0 1 0)", "termination": "3 Ti, with Ti4V2C6 at 1.44 Å beneath it as cut"}, "method": {"name": "r²SCAN on a slab", "program": "dft", "known_error": "In our r²SCAN tests, work functions were 0.2 eV too low on average and up to 0.7 (37 faces of 16 crystals), and five elements' mean surface energies within 21% of measurement; compounds' are untested."}, "notes": ["The surface stress is rough: in our test on one face of a metal, it went from 0.8 to 1.9 N/m with the mesh and the thickness.", "The cut breaks 27.9 Ti–Ti (2.97 to 3.49 Å), 12.4 Ti–V (2.95 to 2.98 Å) and 9.3 Ti–C (2.12 Å) bonds per nm², for the two new faces together.", "The slab is bare and stoichiometric. A learned potential (PET-OMat) chose its cut and starting positions, from which r²SCAN relaxed it. A reconstruction may have been missed, and no other thickness was tried."], "structure": {"cell": {"a": 9.318, "b": 7.111, "c": 7.593, "beta": 114.23}, "sites": [["Ti", "4g", 0, 0.2978, 0], ["Ti", "4i", 0.232, 0, 0.0309], ["Ti", "4i", 0.4369, 0, 0.6369], ["Ti", "8j", 0.1684, 0.2022, 0.6648], ["V", "4i", 0.0955, 0, 0.2973], ["C", "2a", 0, 0, 0], ["C", "2c", 0, 0, 0.5], ["C", "4i", 0.3264, 0, 0.334], ["C", "4i", 0.3336, 0, 0.8327]], "relaxed_in": "r²SCAN", "starting_structure": "a calculated one from the Alexandria database", "slab": {"atoms": 54, "thickness_A": 10.7, "surface_cell": {"a": 7.59, "b": 9.3, "gamma": 113.9}}}, "values": {"surface_energy_J_per_m2": 2.7, "work_function_eV": 3.45, "tensile_surface_stress_averaged_over_directions_N_per_m": 1.3, "outer_atoms_move_out_from_slab_middle_A": {"Ti": -0.13}}, "ground_state": {"method": "r²SCAN", "program": "dft", "energy_above_hull_meV_per_atom": 58, "magnetic_order": "none"}, "run_times": {"this_property": ["The learned potential PET-OMat, first guess at the structure, which DFT may not use (18 atoms): 9 s on 4 vCPUs (AMD EPYC).", "The learned potential PET-OMat, screening and relaxations of candidate slabs, 4 runs: from 82 s (at most 112 atoms, 1 face) to 15 min (at most 112 atoms, 13 faces) on 16 vCPUs, summing to 21 min.", "r²SCAN relaxation in a fixed cell, 4 runs (cell with vacuum): from 37 s (36 atoms, 49 k-points, 5 steps) to 3.3 min (72 atoms, 28 k-points, 6 steps) on 16 vCPUs, summing to 6.9 min.", "r²SCAN single point, 8 runs: from 43 s (18 atoms, 912 k-points) to 2.7 min (72 atoms, 50 k-points, cell with vacuum) on 16 vCPUs, summing to 12 min.", "Together these used 11 vCPU-hours.", "These runs were for 4 cuts of its faces together."]}}